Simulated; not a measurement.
{"material": "amorphous Si₅₂B₄₂C₆ at 2.485 g/cm³", "nominal_atomic_percent": {"B": 42.0, "C": 6.0, "Si": 52.0}, "how_its_cells_were_made": "Learned potentials (NEPs) cooled 6 melts of about 100 atoms (starting temperature 2500 to 2800 K) at 5.4 to 6.1 K/ps, at the stated density. Of several coolings of each, the amorphous one of lowest energy was annealed by the learned potential PET-MAD. The amorphous ones were 5 from NEP89 and 1 from the NEP fitted to PBEsol. VASP, in r²SCAN+rVV10 without spin, then relaxed each glass's atoms at 0 K. Springs hindered gas molecules from forming while it was hot. The density is an input. So fast a quench leaves far more dangling bonds than a real film has, and the composition may really crystallise or unmix.", "cell": "Number 2 of 6. One cell's values scatter about the glass's.", "atoms_in_the_cell": {"B": 42, "C": 6, "Si": 52}, "structure": {"method": "A learned potential's quench, last relaxed in r²SCAN+rVV10 by our DFT code.", "cubic_cell_side_angstrom": 10.99, "positions_angstrom": {"B": [[0.22, 9.72, 4.49], [4.33, 10.89, 5.53], [9.13, 1.94, 5.45], [1.47, 10.22, 5.66], [5.97, 2.91, 8.37], [8.31, 8.57, 4.78], [4.26, 1.53, 6.2], [6.89, 0.35, 6.79], [6.36, 1.45, 4.12], [3.51, 8.76, 4.11], [10.51, 1.08, 6.11], [6.82, 10.42, 3.06], [5.17, 0.23, 7.06], [7.01, 4.33, 3.84], [7.53, 8.76, 3.24], [8.22, 7.65, 2.02], [5.94, 1.83, 7.07], [0.46, 10.7, 7.21], [6.88, 2.71, 3.19], [2.6, 2.05, 6.53], [0.69, 0.49, 4.62], [5.44, 6.42, 5.65], [3.04, 9.87, 5.23], [7.4, 1.64, 5.72], [5.58, 10.89, 4.25], [0.05, 9.29, 6.22], [7.11, 0.1, 4.98], [1.84, 4.8, 7.76], [9.84, 10.52, 6.6], [5.92, 10.18, 5.86], [1.27, 1.8, 3.41], [0.81, 3.56, 4.24], [9.62, 9.55, 5.25], [9.47, 6.16, 2.49], [1.56, 2.12, 5.02], [6.4, 7.54, 2.24], [1.27, 0.89, 6.25], [6.42, 3.98, 2.19], [8.34, 10.18, 4.25], [4.59, 1.27, 4.43], [9.82, 0.22, 4.81], [5.7, 4.87, 4.92]], "C": [[1.08, 4.63, 0.83], [10.03, 6.68, 10.46], [3.92, 4.91, 0.82], [0.02, 6.59, 2.46], [2.77, 4.23, 8.94], [2.0, 6.96, 10.59]], "Si": [[8.73, 5.36, 4.17], [6.41, 8.23, 5.51], [5.75, 5.76, 3.05], [10.17, 3.8, 5.42], [9.11, 1.15, 9.64], [7.67, 6.73, 7.98], [1.93, 6.48, 6.76], [5.36, 7.85, 0.46], [9.2, 4.16, 1.68], [3.92, 8.18, 7.92], [1.83, 7.82, 8.95], [6.88, 0.21, 1.16], [6.33, 9.62, 10.36], [4.68, 4.42, 8.73], [8.77, 2.89, 3.67], [7.35, 2.73, 9.73], [8.0, 8.8, 9.01], [10.95, 2.5, 9.18], [5.73, 2.93, 5.37], [2.3, 2.39, 8.59], [9.24, 0.43, 0.94], [10.84, 7.43, 6.91], [1.9, 10.64, 0.1], [7.21, 4.44, 0.32], [4.68, 10.27, 8.75], [2.22, 3.99, 5.81], [0.47, 6.39, 0.57], [0.01, 3.21, 0.42], [8.57, 6.35, 0.57], [2.58, 8.05, 2.61], [5.39, 6.33, 7.64], [5.26, 5.63, 10.7], [5.46, 1.75, 10.96], [5.41, 8.85, 3.43], [3.35, 2.21, 3.18], [4.64, 3.3, 1.48], [3.68, 7.45, 5.61], [1.12, 5.02, 2.75], [9.81, 6.15, 8.7], [3.02, 8.4, 0.42], [3.51, 0.87, 9.94], [3.81, 4.36, 4.22], [2.49, 5.05, 10.65], [9.57, 9.15, 1.42], [8.7, 6.96, 5.86], [3.42, 5.83, 2.4], [9.96, 8.62, 10.21], [10.83, 4.31, 7.73], [0.32, 8.45, 2.86], [0.49, 1.22, 1.59], [8.38, 10.73, 7.9], [0.7, 9.9, 9.15]]}}, "density": {"method": "It's an input.", "g_per_cm3": 2.49}, "pressure": {"method": "The static pressure at that density, in r²SCAN+rVV10 by our DFT code.", "known_error": "It was within 1.5 GPa of VASP's in 19 films. It depends on the quench, and isn't a prediction of a deposited film's stress.", "gpa": 0.7}, "thermal_conductivity": {"method": "Calculated by the harmonic theory of Allen and Feldman, in r²SCAN+rVV10 without spin, by our plane-wave PAW DFT code. That relaxed the cell's atoms again at its volume, to 0.003 eV/Å, and found its force constants by perturbation theory, at 500 eV and the k-point (¼, ¼, ¼). They were interpolated to 4×4×4 wavevectors. The long-ranged forces of the Born charges are left out in this cell, where the filled and empty levels at that k-point, which may be a defect's, lie within 0.5 eV, and the levels there are smeared by 0.05 eV. A mode's diffusivity sums its couplings to the others by the heat flux, and we gave that sum's delta function a Gaussian's standard deviation of 1.5 meV, which is four spacings of the lower half of the modes. The modes have Bose–Einstein statistics, and the structure is frozen at every temperature. Anharmonicity, the long free paths of sound waves, any electrons' heat and a film's interfaces are left out.", "known_error": "It failed its check, and can read far too low. For 17 films of silicon nitride, silicon and carbon at room temperature, it gave a median 0.7 of the measured value, and 0.4 to 1.0 for eight in ten. It told them apart no better than one constant does. Hydrogenated silicon came out at a third of the measured value, and a bulk diamond-like carbon at under a tenth. Three carbon films read 0.8 to 1.5 at room temperature, and 0.4 to 0.9 at 100 K.", "cautions": ["Some of these results are doubtful; see the notes after them."], "at_300_k_w_per_m_k": 0.845, "along_x_y_and_z_at_300_k_w_per_m_k": [0.936, 0.834, 0.767], "by_temperature_w_per_m_k": {"100 K": 0.423, "150 K": 0.604, "200 K": 0.72, "250 K": 0.795, "300 K": 0.845, "400 K": 0.904, "500 K": 0.936, "600 K": 0.954}, "notes_on_the_results": {"cautions": ["In this cell, halving or doubling the Gaussian changes the value at 100 K by 17%."]}}, "run_times": ["r²SCAN+rVV10 relaxation, perturbation theory and Allen–Feldman sums in our DFT code (100 atoms): 434 s on 16 vCPUs (AMD EPYC)."]}